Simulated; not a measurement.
{"formula": "FeNi", "space_group": "P4/mmm", "property": "relaxed structure and formation energy", "method": {"name": "r²SCAN", "program": "dft", "known_error": "On magnetic metals in our tests, it missed measured formation enthalpies by 0.08 eV per atom and volumes by 2% on average. Its competing phases and elements may have used any of our builds. Put on one zero, their energies agreed within 0.13 meV per atom in nine of ten, but about one magnetic run in fifty ended in another state."}, "notes": ["The hull is built from a list of measured and predicted phases of these elements, in the same method. Most of those were relaxed by a learned potential and then loosely by DFT, which in a few left the potential's cell as it was.", "In our tests the cohesive energies of 22 transition metals missed by 0.4 eV per atom on average, and a compound carries its elements' errors in proportion.", "The states at the Fermi level are averaged over about 0.1 eV.", "The formation energy is relative to ferromagnetic bcc Fe and ferromagnetic fcc Ni.", "r²SCAN puts the magnetic metals Cr, Fe and Co too low in energy beside many of their compounds, so one that has been made can seem unstable, most of all where that element is among its competing phases. In our tests, the formation energies of CoSb, Co₂P, Zr₂Co, HfCo₂, FeGe, FeSi and Cr₃Si lay about 0.1 to 0.2 eV per atom above measured ones, but those of Pt's alloys with Cr or Fe (CrPt₃, FePt, FePt₃ and Fe₃Pt) lay about as far below.", "r²SCAN can give a metal moments that are too large, or that the real one lacks, and can choose the wrong order."], "structure": {"cell": {"a": 2.513, "c": 3.533}, "sites": [["Fe", "1a", 0, 0, 0], ["Ni", "1d", 0.5, 0.5, 0.5]], "relaxed_in": "r²SCAN", "before_relaxation": {"source": "a calculated one from the Materials Project", "space_group": "Cmmm", "cell": {"a": 2.874, "b": 3.963, "c": 3.949}, "sites": [["Fe", "2a", 0, 0, 0], ["Ni", "2c", 0.5, 0, 0.5]]}}, "values": {"formation_energy_eV_per_atom": -0.105, "energy_above_hull_meV_per_atom": 0, "cohesive_energy_eV_per_atom": 4.76, "band_gap_eV": 0.0, "states_at_fermi_level_per_eV_per_atom": 0.61, "unenhanced_sommerfeld_coefficient_mJ_per_K2_per_mol_of_atoms": 1.43, "density_g_per_cm3": 8.52, "volume_Å3_per_atom": 11.16, "magnetic_order": "ferromagnetic", "kind_of_order_is_decided_in_this_method": true, "net_moment_μB_per_formula_unit": 3.53, "dimensions_of_bonding": 3, "is_polar": false, "nearest_neighbours_Å": {"Fe–Ni": 2.51}, "neighbours": {"Fe": "8 Ni at 2.51 Å and 4 Fe at 2.51 Å [cuboctahedron]", "Ni": "8 Fe at 2.51 Å and 4 Ni at 2.51 Å [cuboctahedron]"}, "lowest_mixture_of_other_formulas": [{"formula": "FeNi3", "space_group": "Pm-3m", "share_of_atoms": 0.609, "formation_energy_eV_per_atom": -0.13, "structure_is_from": "the Materials Project"}, {"formula": "Fe8Ni", "space_group": "I4/mmm", "share_of_atoms": 0.391, "formation_energy_eV_per_atom": -0.044, "structure_is_from": "Alexandria"}], "energy_above_that_mixture_meV_per_atom": -8}, "measured": ["Measured at an unlisted temperature: a = 2.533 Å and c = 3.582 Å (Clarke and Scott, American Mineralogist 65, 624, 1980; COD 9010017). The relaxed volume is 2.9% smaller.", "The measured magnetic order is ferromagnetic (quoted by Giannopoulos et al., Scientific Reports, 2018).", "The measured direction of the moments is along c (quoted by Goto et al., Scientific Reports, 2017).", "The measured temperature of disordering is about 590 K, on a single crystal (quoted by Tian et al., Scientific Reports, 2019).", "A real order can be non-collinear, or repeat over a longer distance than any of the few arrangements that are calculated.", "Measured on FeNi (tetrataenite, P4/mmm): density 8.28 g/cm³.", "Measured on Fe0.5Ni0.5 (alloy, Fm-3m): saturation moment per atom 1.69 μB (experimental value quoted from Swartzendruber et al.).", "Measured on Fe0.5Ni0.5 (alloy, Fm-3m): saturation moment per atom 1.65 μB (magnetisation).", "Measured: volume 11.49 Å³/atom (diffraction)."], "notes_on_the_results": {"notes": ["DFT reaches this structure both by itself and after a learned potential has taken the relaxation's first steps. No distortion of lower symmetry was looked for, except any that an order of spins or orbitals brings, so the crystal may be unstable against one.", "The crystal's relaxation began in space group Cmmm with 2 atoms in the primitive cell, and ended within 0.03 Å of the higher symmetry of space group P4/mmm.", "Learned potentials relaxed some other structures of this formula and put them higher, and DFT didn't calculate them. The nearest is in space group R-3m, and is estimated to lie about 100 meV per atom higher.", "The relaxed crystal is itself among the listed phases, one from the Materials Project, and the Materials Project or the COD lists a sample in its space group."]}, "run_times": {"relaxation_and_ground_state": ["The learned potential PET-OMat, first guess at the structure, which DFT may not use (2 atoms): 8 s on 4 vCPUs (Intel Xeon).", "r²SCAN single point, 17 runs: from 5 s (2 atoms, 392 k-points, spin-polarised) to 39 s (8 atoms, 968 k-points, spin-polarised) on 4 vCPUs (Intel Xeon), summing to 5.5 min.", "r²SCAN single point, 5 runs (spin-polarised, light settings): from 12 s (4 atoms, 2,000 k-points) to 32 s (8 atoms, 1,000 k-points) on 16 vCPUs (Intel Xeon), summing to 1.7 min.", "r²SCAN relaxation, 8 runs (spin-polarised): from 9 s (2 atoms, 4,000 k-points, 4 steps) to 43 s (4 atoms, 4,732 k-points, 5 steps) on 16 vCPUs (Intel Xeon), summing to 2.9 min.", "r²SCAN relaxation, 2 runs (2 atoms, spin-polarised): 17 s (1,400 k-points, 2 steps) and 24 s (1,512 k-points, 9 steps) on 4 vCPUs (Intel Xeon).", "r²SCAN single point (4 atoms, 1,694 k-points, spin-polarised, light settings): 36 s on 4 vCPUs (Intel Xeon).", "r²SCAN relaxation, 2 runs (4 atoms, spin-polarised): 84 s (864 k-points, 6 steps) and 5.5 min (810 k-points, 11 steps) on 16 vCPUs (Intel Xeon).", "r²SCAN relaxation, with its SCF unconverged (4 atoms, 810 k-points, spin-polarised, 2 steps): 2.5 min on 16 vCPUs (Intel Xeon).", "r²SCAN single point with band energies (2 atoms, 8,788 k-points, bands at 1,297 k-points, spin-polarised): 15 s on 16 vCPUs (Intel Xeon).", "Together these used 4.3 vCPU-hours."]}}